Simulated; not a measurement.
{"defect": "a vacancy of Si", "place": "1.8 Å into the Si₀.₅Ge₀.₅ from interface 2, relaxed Si₀.₅Ge₀.₅(001) under SiO₂", "stack": "SiO₂ on relaxed Si₀.₅Ge₀.₅(001)", "series": ["the Si vacancy in a stack of SiO₂ on relaxed Si₀.₅Ge₀.₅(001), by its depth at interface 2, relaxed Si₀.₅Ge₀.₅(001) under SiO₂"], "model": "The clean cell has 212 atoms and is 11.1 × 11.1 Å in the plane. It repeats 18 Å of Si₀.₅Ge₀.₅ and 12 Å of amorphous SiO₂, with no vacuum. In the plane the Si₀.₅Ge₀.₅ has r²SCAN's lattice constant (a = 5.550 Å). The alloy is ordered, but its atoms that bond to the film's anions are all Si, and those that bear H are Ge. Its band edges are those of a 16-atom cell, which in r²SCAN lay within 0.06 eV (about 10% of the gap) of the mean of six random 64-atom ones. The film is one small, fully bonded network of about 2.2 g/cm³, which stands in for the glass. The channel's atoms with one, two and three bonds to O number 5, 2 and 1 at interface 1, and 4, 3 and 2 at interface 2. The cell is one of 48 networks that were annealed by switching bonds under a model of springs, with four H atoms on chosen sorts of site. The learned potential PET-MAD relaxed the lowest, and r²SCAN chose among eight for a low energy, a clean gap, a small field in the channel and a usual density. The cell was aged until 47 anneals and pushes with PET-MAD proposed nothing that r²SCAN put 0.01 eV lower. r²SCAN then relaxed its atoms and its period. A real interface has many local structures, and this is only one.", "method": "Plane-wave PAW DFT in our DFT code, with waves that fade out about a cutoff of 510 eV and end at 561, the one k-point (¼, ¼, ¼) and 0.01 eV of Gaussian smearing. The meta-GGA r²SCAN and the screened hybrid HSE06 each relaxed all the atoms, at a fixed lattice. The learned potential PET-MAD, which knows no charge, relaxed 72 starts near this site and proposed 27 forms. Rough neutral single points, and then the relaxed states' orbitals, suggested which charges could be stable with the Fermi level between about -1.6 and 2.5 eV on HSE06's scale below. No charge past ±4 was tried, nor past ±2 in a cell that differs from the clean one only by an O atom or an added H. r²SCAN relaxed the likeliest forms, and some that were built by rule, with the charge +2, +1, 0, −1, −2, −3 or −4. In each charge that it held, it also relaxed any new form among the lowest two that another learned potential found from those forms and 32 or more distortions. That search had two rounds, whose starts and forms are counted together, repeats included. The second had more and other distortions, and handed up to twice as many forms to r²SCAN. HSE06 relaxed the lowest of them and further starts, with the charge +2, +1, 0, −1 or −2. Each charge's lowest state was then solved again, in every functional, with a free spin and a search for lower electronic states. A charge counts only if it stays at the defect. Its periodic images are removed by this study's own solution of Komsa and Pasquarello's model, with a Gaussian charge and a fitted dipole between layers of calculated permittivity, lined up at the far atoms. As a check, HSE06 relaxed each state again in a cell of twice the area, without that search. A layer's band edges are calculated apart, in the same functional on a k-mesh, and lined up by the potential at its inner atoms. They are the bulk material's, and lack a thin layer's confinement, though a monolayer's are those of the lone sheet. A crystal's have r²SCAN's shift from spin–orbit coupling, which nothing else has, and a glass's lie in the tails of its bands. No energy has vibrations or temperature.", "known_errors": "Against 10 measured levels of dangling bonds at Si and SiC under SiO₂, HSE06 was 0.58 eV off on average (28% of the gap). That failed our check, as it did no better between like cases than predicting no change. On Si its +1/0 levels were on average 0.31 eV too low (28%), and its 0/−1 levels 0.13 eV too high (12%). On SiC those of a C adatom over a second-layer C, which may not be the measured centre, were 2.01 eV too high (62%). Against 46 measured levels of main-group defects in bulk crystals, placed in the middle of such stacks' channels, HSE06 gave a value for 43, and was 0.13 eV off on average (7% of the gap). That missed our marks, but beat predicting no change between like cases. Against 24 measured levels of transition metals placed likewise, HSE06 was 0.18 eV off on average (13% of the gap). That passed our check. Against 9 measured levels in insulators, which are less surely assigned, HSE06 gave a value for 7, and was 0.54 eV off on average (8% of the insulator's calculated gap), mostly too low. That missed our marks, but beat predicting no change between like cases. Against 36 measured valence offsets at insulators, HSE06 was 0.73 eV off on average (36% of their size), mostly too low. That missed our marks, but beat predicting no change between like cases. HSE06's isotropic hyperfine couplings were a median of 22% from 9 measured ones. That missed our marks, but beat predicting no change between like cases. This stack's HSE06 barrier for electrons from Si₀.₅Ge₀.₅ into amorphous SiO₂, as a mean over its interfaces, is 0.82 eV (27%) under one laboratory's measurement. A 4×4 k-mesh moved r²SCAN's formation energies of seven defects by up to 0.03 eV (about 1%) in a stack on Si that is 12 Å wide, and a Si vacancy's by 0.18 eV (about 5%) in one of 11 Å. The search for forms had one round unless the method says two, and it can miss a lower one, above all in a glass. After one round, a harder search put some charge over 0.1 eV lower in r²SCAN in 18 of 70 random defects, by 0.55 eV on average (19% of those formation energies) and up to 1.3. After two, a third round did so in 8 of 50 others, by 0.47 eV on average (23% of those formation energies) and up to 1.0. A state with fewer than two unpaired electrons had our DFT code's light search for lower electronic states, and its standard one lowered none of 180 such states. In 139 defects, VASP's r²SCAN levels on the same structures differed by 0.02 eV on average (0.8% of the first layer's HSE06 gap).", "notes": ["In HSE06's charge +2 and +1 a neighbouring O has moved into the vacant site and left its own, which makes another defect. So a level between such a charge and another joins two different defects.", "In HSE06 these atoms have left their sites in the clean stack, by up to 2.3 Å: in charge +1, O110. The energies and levels of such a charge include that rearrangement.", "A cell of twice the area moves HSE06's energy of charge 0 by -0.32 eV and −1 by -0.15 eV, so the values aren't converged to better than that.", "At a level outside the gap of Si₀.₅Ge₀.₅, one of the two charges would in time give its carrier to those bands. It stays at the defect here, since this thin cell's gap is wider or its own atoms hold it."], "conventions": "Edges, levels and orbitals count from each functional's own valence edge of Si₀.₅Ge₀.₅, where that layer comes nearest to the defect. A formation energy has the Fermi level there, and exchanges atoms with Si. A solid element has its r²SCAN structure, a dense k-mesh, and no spin unless it's Cr, Mn, Fe, Co or Ni. Atoms keep their numbers in the clean stack. The near atoms' places count from the defect's centre, with z across the layers. Each is at its periodic image nearest that, so a bond may cross the cell's edge. An IAO charge is an atom's charge in our DFT code's intrinsic atomic orbitals. A distortion includes any shift of whole layers against each other, which so small a cell can exaggerate.", "the_site_in_the_clean_stack_in_HSE06": {"atoms": [{"atom": "Si10", "bonds_angstrom": ["O 1.665", "Si 2.330", "Ge 2.403", "Si 2.429"], "bond_angles_degrees": [98.7, 102.4, 103.9, 110.9, 117.1, 124.2], "iao_charge": 0.51}], "distances_between_its_neighbours_angstrom": [3.06, 3.38, 3.64, 3.71, 3.81, 4.04]}, "band_edges_eV": {"HSE06": {"Si₀.₅Ge₀.₅": {"valence": 0.0, "conduction": 0.93}, "amorphous SiO₂": {"valence": -4.26, "conduction": 3.21}}, "HISS": {"Si₀.₅Ge₀.₅": {"valence": 0.0, "conduction": 1.18}, "amorphous SiO₂": {"valence": -4.79, "conduction": 3.76}}, "TASK": {"Si₀.₅Ge₀.₅": {"valence": 0.0, "conduction": 0.9}, "amorphous SiO₂": {"valence": -4.02, "conduction": 4.48}}, "r²SCAN": {"Si₀.₅Ge₀.₅": {"valence": 0.0, "conduction": 0.6}, "amorphous SiO₂": {"valence": -3.63, "conduction": 2.73}}, "G₀W₀ from HSE06, in the bulk crystal, on HSE06's scale, with no like correction to the defect's levels": {"known_error": "G₀W₀'s edges aren't shown to be better than the hybrids'. It has no vertex terms or vibrations, its gap of Si is 1.41 eV, or 26% over the 1.12 measured at room temperature, and a start from r²SCAN made seven crystals' gaps 6 to 15% narrower.", "Si₀.₅Ge₀.₅": {"valence": -0.55, "conduction": 0.62}}}, "lowest held charges as the Fermi level rises through the gap of Si₀.₅Ge₀.₅": {"HSE06": ["+1", "0", "−1", "−2"], "HISS": ["+1", "0", "−1", "−2"], "TASK": ["0", "−1", "−2"], "r²SCAN": ["0", "−1", "−2"]}, "charge_transition_levels": [{"charges": "+2/+1", "eV": {"HSE06": -0.31, "HISS": -0.27, "TASK": -0.58, "r²SCAN": -0.48}, "against Si₀.₅Ge₀.₅": {"under the valence edge": ["HSE06", "HISS", "TASK", "r²SCAN"]}, "in_HSE06": {"both_charges_can_be_the_lowest": true, "mass_weighted_distortion_angstrom_root_u": 3.6, "from the edges of Si₀.₅Ge₀.₅, eV": {"over_valence": -0.31, "under_conduction": 1.24}, "from the edges of amorphous SiO₂, eV": {"over_valence": 3.94, "under_conduction": 3.53}, "at the fixed atoms of charge +2": {"vertical_level_eV": -0.08, "relaxation_energy_eV": 0.24}, "eV in a cell of twice the area": -0.38}}, {"charges": "+1/0", "eV": {"HSE06": 0.03, "HISS": 0.37, "TASK": -0.23, "r²SCAN": -0.28}, "against Si₀.₅Ge₀.₅": {"in the gap": ["HSE06", "HISS"], "under the valence edge": ["TASK", "r²SCAN"]}, "in_HSE06": {"both_charges_can_be_the_lowest": true, "mass_weighted_distortion_angstrom_root_u": 17.9, "note": "The two charges differ in their bonds, so the distortion and any relaxation energy include that rebonding, which may have a barrier.", "from the edges of Si₀.₅Ge₀.₅, eV": {"over_valence": 0.03, "under_conduction": 0.9}, "from the edges of amorphous SiO₂, eV": {"over_valence": 4.28, "under_conduction": 3.19}, "at the fixed atoms of charge +1": {"vertical_level_eV": 0.56, "relaxation_energy_eV": 0.53}, "eV in a cell of twice the area": -0.23}}, {"charges": "0/−1", "eV": {"HSE06": 0.24, "HISS": 0.41, "TASK": 0.1, "r²SCAN": 0.01}, "against Si₀.₅Ge₀.₅": {"in the gap": ["HSE06", "HISS", "TASK", "r²SCAN"]}, "in_HSE06": {"both_charges_can_be_the_lowest": true, "mass_weighted_distortion_angstrom_root_u": 2.9, "from the edges of Si₀.₅Ge₀.₅, eV": {"over_valence": 0.24, "under_conduction": 0.68}, "from the edges of amorphous SiO₂, eV": {"over_valence": 4.5, "under_conduction": 2.97}, "at the fixed atoms of charge 0": {"vertical_level_eV": 0.39, "relaxation_energy_eV": 0.15}, "at the fixed atoms of charge −1": {"vertical_level_eV": 0.1, "relaxation_energy_eV": 0.14}, "eV in a cell of twice the area": 0.41}}, {"charges": "−1/−2", "eV": {"HSE06": 0.69, "HISS": 1.03, "TASK": 0.65, "r²SCAN": 0.46}, "against Si₀.₅Ge₀.₅": {"in the gap": ["HSE06", "HISS", "TASK", "r²SCAN"]}, "in_HSE06": {"both_charges_can_be_the_lowest": true, "mass_weighted_distortion_angstrom_root_u": 4.0, "from the edges of Si₀.₅Ge₀.₅, eV": {"over_valence": 0.69, "under_conduction": 0.23}, "from the edges of amorphous SiO₂, eV": {"over_valence": 4.95, "under_conduction": 2.52}, "at the fixed atoms of charge −1": {"vertical_level_eV": 0.83, "relaxation_energy_eV": 0.14}, "at the fixed atoms of charge −2": {"vertical_level_eV": 0.49, "relaxation_energy_eV": 0.2}, "eV in a cell of twice the area": 0.91}}], "U = E(q+1) + E(q−1) − 2E(q), in eV, by q": {"+1": {"HSE06": 0.34, "HISS": 0.64, "TASK": 0.35, "r²SCAN": 0.21}, "0": {"HSE06": 0.22, "HISS": 0.04, "TASK": 0.33, "r²SCAN": 0.28}, "−1": {"HSE06": 0.45, "HISS": 0.62, "TASK": 0.54, "r²SCAN": 0.45}}, "charge_states": [{"charge": "+2", "formation_energy_eV": {"HSE06": 3.05, "HISS": 3.1, "r²SCAN": 3.4}, "in_HSE06": {"net_spin_moment_mu_B": 0, "atoms": [{"atom": "O110", "bonds_angstrom": {"Si1": 1.672, "Si19": 1.722}, "bond_angles_degrees": [130.0], "iao_charge": -0.88, "iao_charge_in_the_clean_stack": -0.9}, {"atom": "Si1", "bonds_angstrom": {"O144": 1.621, "O208": 1.64, "O110": 1.672, "Ge9": 2.342}, "bond_angles_degrees": [105.2, 106.6, 106.9, 107.2, 112.2, 118.0], "iao_charge": 1.48, "iao_charge_in_the_clean_stack": 1.06}, {"atom": "Ge18", "bonds_angstrom": {"Si26": 2.38, "Ge13": 2.402, "Ge29": 2.417}, "bond_angles_degrees": [115.3, 117.2, 119.2], "iao_charge": 0.21, "iao_charge_in_the_clean_stack": -0.1}, {"atom": "Si19", "bonds_angstrom": {"O110": 1.722, "Ge25": 2.397, "Ge11": 2.399, "Si28": 2.435}, "bond_angles_degrees": [103.8, 104.7, 106.4, 106.5, 110.6, 124.5], "iao_charge": 0.57, "iao_charge_in_the_clean_stack": -0.01}, {"atom": "Si4", "bonds_angstrom": {"O191": 1.584, "O111": 1.591, "Ge5": 2.418}, "bond_angles_degrees": [117.3, 117.5, 124.7], "iao_charge": 1.36, "iao_charge_in_the_clean_stack": 1.47}], "distances_across_the_defect_angstrom": {"O110–Si1": 1.67, "O110–Si19": 1.72, "Si1–Si19": 3.08, "O110–Ge18": 3.28, "Ge18–Si19": 4.13, "Si1–Ge18": 4.22}, "new_bonds_angstrom": {"Si1–O110": 1.67, "Si19–O110": 1.72}, "broken_bonds_angstrom": {"Si4–O110": 4.51}, "largest_move_of_a_host_atom_angstrom": {"within 5 Å": 2.31, "beyond": 0.53}, "localised_orbitals": [{"eV": -0.05, "spin": "both", "filling": 0.0, "share_on_the_near_atoms": 0.61, "largest_shares": {"Ge18": 0.41}}], "included_correction_for_periodic_images_eV": 0.13, "near_atoms_angstrom": {"O110": [-0.81, -0.08, 0.24], "Si1": [-1.67, 0.89, -0.82], "Si19": [-1.37, -1.28, 1.35], "O208": [-0.86, 1.55, -2.08], "Ge18": [1.64, 1.52, 1.73], "O144": [-2.82, -0.04, -1.49], "O111": [2.46, -2.05, -1.4], "H109": [0.0, -3.08, -1.88], "Si4": [2.82, -0.82, -2.33], "Si28": [0.08, -2.67, 2.73], "Ge9": [-2.75, 2.65, 0.28], "Ge11": [-2.63, -2.86, 0.07], "Ge13": [2.88, 2.68, 0.02], "Ge29": [2.84, -0.25, 2.85], "Ge25": [-2.78, -0.14, 2.91], "Si26": [0.03, 2.78, 2.94], "Si8": [-3.9, -1.21, -1.09], "Ge5": [4.1, 0.98, -1.34], "O191": [2.49, -0.94, -3.87]}}, "change of HSE06's formation energy in a cell of twice the area, eV": 0.0, "higher_forms_without_the_electronic_search": {"HSE06": [{"eV_higher": 0.19, "net_spin_moment_mu_B": 0, "new_bonds_angstrom": {"Si1–Ge18": 2.48, "Si1–O110": 1.62, "Si19–O144": 1.68}, "broken_bonds_angstrom": {"Si1–Ge9": 3.65, "Si8–O144": 3.48}}], "r²SCAN": [{"eV_higher": 0.03, "net_spin_moment_mu_B": 0, "new_bonds_angstrom": {"Si1–Ge18": 2.48, "Si1–O110": 1.62, "Si19–O144": 1.68}, "broken_bonds_angstrom": {"Si1–Ge9": 3.59, "Si8–O144": 3.48}}, {"eV_higher": 0.12, "net_spin_moment_mu_B": 0, "new_bonds_angstrom": {"Si1–Ge18": 2.66, "Si1–O110": 1.63}, "broken_bonds_angstrom": {"Si1–Ge9": 3.5}}, {"eV_higher": 0.39, "net_spin_moment_mu_B": 0, "new_bonds_angstrom": {"Si1–O110": 1.68}}, {"eV_higher": 0.52, "net_spin_moment_mu_B": 0, "new_bonds_angstrom": {"Si1–O110": 1.59, "Si1–O145": 1.79}, "broken_bonds_angstrom": {"Si1–Ge9": 3.89}}, {"eV_higher": 0.64, "net_spin_moment_mu_B": 0, "new_bonds_angstrom": {"Si1–O110": 1.67, "Si4–Si15": 2.49, "Si7–O111": 1.64, "Si19–O110": 1.72}, "broken_bonds_angstrom": {"Si4–O110": 4.17, "Si4–O111": 2.91, "Si7–Si15": 3.02}}, {"eV_higher": 1.86, "net_spin_moment_mu_B": 0, "new_bonds_angstrom": {"Ge5–O110": 1.9}, "broken_bonds_angstrom": {"Si4–Ge5": 3.2}}]}}, {"charge": "+1", "formation_energy_eV": {"HSE06": 2.74, "HISS": 2.83, "r²SCAN": 2.91}, "in_HSE06": {"net_spin_moment_mu_B": 1, "atoms": [{"atom": "O110", "bonds_angstrom": {"Si1": 1.656, "Si19": 1.709}, "bond_angles_degrees": [133.7], "iao_charge": -0.88, "iao_charge_in_the_clean_stack": -0.9}, {"atom": "Si1", "bonds_angstrom": {"O144": 1.624, "O208": 1.644, "O110": 1.656, "Ge9": 2.344}, "bond_angles_degrees": [104.8, 106.5, 106.8, 107.0, 113.3, 117.7], "iao_charge": 1.47, "iao_charge_in_the_clean_stack": 1.06}, {"atom": "Ge18", "bonds_angstrom": {"Si26": 2.386, "Ge13": 2.424, "Ge29": 2.436}, "bond_angles_degrees": [108.9, 110.0, 113.0], "iao_charge": -0.04, "iao_charge_in_the_clean_stack": -0.1}, {"atom": "Si19", "bonds_angstrom": {"O110": 1.709, "Ge11": 2.387, "Ge25": 2.397, "Si28": 2.44}, "bond_angles_degrees": [102.7, 104.5, 105.0, 107.3, 111.1, 126.0], "iao_charge": 0.57, "iao_charge_in_the_clean_stack": -0.01}, {"atom": "Si4", "bonds_angstrom": {"O111": 1.591, "O191": 1.594, "Ge5": 2.424}, "bond_angles_degrees": [116.0, 118.5, 124.9], "iao_charge": 1.34, "iao_charge_in_the_clean_stack": 1.47}], "distances_across_the_defect_angstrom": {"O110–Si1": 1.66, "O110–Si19": 1.71, "Si1–Si19": 3.09, "O110–Ge18": 3.1, "Ge18–Si19": 3.86, "Si1–Ge18": 3.99}, "new_bonds_angstrom": {"Si1–O110": 1.66, "Si19–O110": 1.71}, "broken_bonds_angstrom": {"Si4–O110": 4.49}, "largest_move_of_a_host_atom_angstrom": {"within 5 Å": 2.32, "beyond": 0.49}, "hirshfeld_spins": {"Ge18": 0.5}, "hyperfine_couplings_MHz": [{"atom": "Ge18", "isotope": "Ge-73", "isotropic": -140.1, "principal_values": [-192.6, -114.0, -113.6]}, {"atom": "O110", "isotope": "O-17", "isotropic": -34.4, "principal_values": [-44.7, -29.4, -29.2]}, {"atom": "Si21", "isotope": "Si-29", "isotropic": -32.6, "principal_values": [-43.2, -28.0, -26.6]}, {"atom": "Ge37", "isotope": "Ge-73", "isotropic": -14.7, "principal_values": [-19.4, -12.6, -12.1]}], "localised_orbitals": [{"eV": 0.59, "spin": "down", "filling": 0.0, "share_on_the_near_atoms": 0.63, "largest_shares": {"Ge18": 0.36, "Ge29": 0.06, "Si26": 0.06}}], "included_correction_for_periodic_images_eV": 0.05, "near_atoms_angstrom": {"O110": [-0.9, -0.16, 0.16], "Si1": [-1.73, 0.86, -0.85], "Si19": [-1.39, -1.3, 1.34], "Ge18": [1.43, 1.33, 1.54], "O208": [-0.9, 1.51, -2.12], "O144": [-2.92, -0.01, -1.53], "O111": [2.46, -2.06, -1.38], "H109": [-0.03, -3.07, -1.87], "Si4": [2.81, -0.8, -2.29], "Si28": [0.09, -2.66, 2.72], "Ge9": [-2.75, 2.64, 0.27], "Ge13": [2.85, 2.68, 0.11], "Ge11": [-2.67, -2.86, 0.07], "Si26": [0.07, 2.74, 2.9], "Ge29": [2.83, -0.18, 2.84], "Ge25": [-2.78, -0.13, 2.92], "Si8": [-3.95, -1.21, -1.09], "Ge5": [4.07, 1.02, -1.3], "O191": [2.48, -0.94, -3.84]}}, "change of HSE06's formation energy in a cell of twice the area, eV": -0.07, "higher_forms_without_the_electronic_search": {"HSE06": [{"eV_higher": 0.17, "net_spin_moment_mu_B": 1, "new_bonds_angstrom": {"Si1–Ge18": 2.48, "Si1–O110": 1.62, "Si19–O144": 1.68}, "broken_bonds_angstrom": {"Si1–Ge9": 3.51, "Si8–O144": 3.44}}], "r²SCAN": [{"eV_higher": 0.09, "net_spin_moment_mu_B": 1, "new_bonds_angstrom": {"Si1–Ge18": 2.47, "Si1–O110": 1.63, "Si19–O144": 1.68}, "broken_bonds_angstrom": {"Si1–Ge9": 3.5, "Si8–O144": 3.45}}, {"eV_higher": 0.23, "net_spin_moment_mu_B": 1, "new_bonds_angstrom": {"Si1–O110": 1.67, "Si19–O110": 1.72}, "broken_bonds_angstrom": {"Si4–O110": 4.9}}, {"eV_higher": 0.28, "net_spin_moment_mu_B": 1, "new_bonds_angstrom": {"Si1–O110": 1.68}}, {"eV_higher": 0.44, "net_spin_moment_mu_B": 1, "new_bonds_angstrom": {"Si1–O110": 1.63, "Ge18–O110": 1.86}, "broken_bonds_angstrom": {"Si4–O110": 4.01}}, {"eV_higher": 0.69, "net_spin_moment_mu_B": 1, "new_bonds_angstrom": {"Si1–O110": 1.58, "Si1–O145": 1.81}, "broken_bonds_angstrom": {"Si1–Ge9": 3.75}}, {"eV_higher": 1.83, "net_spin_moment_mu_B": 1, "new_bonds_angstrom": {"Ge5–O110": 1.91}, "broken_bonds_angstrom": {"Si4–Ge5": 3.2}}]}}, {"charge": "0", "formation_energy_eV": {"HSE06": 2.76, "HISS": 3.2, "r²SCAN": 2.63}, "in_HSE06": {"net_spin_moment_mu_B": 0, "atoms": [{"atom": "O110", "bonds_angstrom": {"Si4": 1.678, "Si1": 1.688}, "bond_angles_degrees": [170.7], "iao_charge": -0.89, "iao_charge_in_the_clean_stack": -0.9}, {"atom": "Si1", "bonds_angstrom": {"O208": 1.621, "O144": 1.628, "O110": 1.688, "Ge9": 2.573}, "bond_angles_degrees": [91.1, 92.0, 103.2, 109.0, 111.3, 146.3], "iao_charge": 1.42, "iao_charge_in_the_clean_stack": 1.06}, {"atom": "Ge18", "bonds_angstrom": {"Si26": 2.405, "Ge29": 2.473, "Ge13": 2.606}, "bond_angles_degrees": [98.1, 99.3, 112.0], "iao_charge": -0.04, "iao_charge_in_the_clean_stack": -0.1}, {"atom": "Si19", "bonds_angstrom": {"Si28": 2.351, "Ge25": 2.394, "Ge11": 2.499}, "bond_angles_degrees": [99.7, 101.5, 112.3], "iao_charge": 0.02, "iao_charge_in_the_clean_stack": -0.01}], "distances_across_the_defect_angstrom": {"O110–Si1": 1.69, "Ge18–Si19": 3.06, "O110–Ge18": 3.35, "Si1–Ge18": 3.67, "Si1–Si19": 3.68, "O110–Si19": 3.72}, "new_bonds_angstrom": {"Si1–O110": 1.69}, "largest_move_of_a_host_atom_angstrom": {"within 5 Å": 0.77, "beyond": 0.37}, "localised_orbitals": [{"eV": 0.38, "spin": "both", "filling": 0.0, "share_on_the_near_atoms": 0.57, "largest_shares": {"Si19": 0.18, "Ge18": 0.17, "Ge13": 0.06, "Ge11": 0.05}}], "included_correction_for_periodic_images_eV": 0.0, "near_atoms_angstrom": {"O110": [0.34, -0.01, -1.54], "Si1": [-1.12, 0.81, -1.34], "Ge18": [1.11, 0.93, 1.58], "Si19": [-1.0, -1.29, 1.68], "Si4": [1.84, -0.64, -1.94], "O144": [-2.39, -0.2, -1.43], "O111": [2.08, -2.04, -1.12], "O208": [-1.16, 1.82, -2.61], "Ge9": [-2.47, 2.45, 0.12], "Ge13": [2.68, 2.47, 0.18], "Ge11": [-2.43, -2.77, 0.26], "H109": [0.04, -3.19, -1.9], "Si26": [0.05, 2.6, 2.95], "Si8": [-3.67, -1.14, -0.97], "Ge25": [-2.7, -0.19, 2.95], "Ge29": [2.84, -0.31, 2.82], "Ge5": [3.74, 0.79, -1.27], "Si28": [0.19, -2.87, 2.95]}}, "change of HSE06's formation energy in a cell of twice the area, eV": -0.32, "higher_forms_without_the_electronic_search": {"r²SCAN": [{"eV_higher": 0.23, "net_spin_moment_mu_B": 0, "new_bonds_angstrom": {"Si1–O110": 1.64, "Si19–O110": 1.7}, "broken_bonds_angstrom": {"Si4–O110": 4.45}}, {"eV_higher": 0.67, "net_spin_moment_mu_B": 0, "new_bonds_angstrom": {"Si1–O110": 1.67, "Si1–Si121": 2.34, "Ge9–O208": 1.85}, "broken_bonds_angstrom": {"Si1–Ge9": 3.16, "Si121–O208": 3.32}}, {"eV_higher": 0.7, "net_spin_moment_mu_B": 0, "new_bonds_angstrom": {"Si1–Ge18": 2.68, "Si1–O110": 1.69, "Si19–O144": 1.99}, "broken_bonds_angstrom": {"Si1–Ge9": 2.8}}, {"eV_higher": 0.77, "net_spin_moment_mu_B": 0, "new_bonds_angstrom": {"Si1–O110": 1.7, "Si4–Si15": 2.6, "Si7–O111": 1.64}, "broken_bonds_angstrom": {"Si4–O111": 3.39, "Si7–Si15": 3.08}}, {"eV_higher": 1.01, "net_spin_moment_mu_B": 0, "new_bonds_angstrom": {"Si1–Si8": 2.53, "Si1–O110": 1.68, "Ge9–O144": 1.85}, "broken_bonds_angstrom": {"Si1–Ge9": 3.14, "Si8–O144": 3.32}}, {"eV_higher": 1.15, "net_spin_moment_mu_B": 0, "new_bonds_angstrom": {"Si1–O110": 1.58, "Si1–O145": 1.84}, "broken_bonds_angstrom": {"Si1–Ge9": 3.6}}]}}, {"charge": "−1", "formation_energy_eV": {"HSE06": 3.01, "HISS": 3.61, "r²SCAN": 2.64}, "in_HSE06": {"net_spin_moment_mu_B": 1, "atoms": [{"atom": "O110", "bonds_angstrom": {"Si4": 1.667, "Si1": 1.69}, "bond_angles_degrees": [171.2], "iao_charge": -0.89, "iao_charge_in_the_clean_stack": -0.9}, {"atom": "Si1", "bonds_angstrom": {"O144": 1.633, "O208": 1.635, "O110": 1.69, "Ge9": 2.58}, "bond_angles_degrees": [89.9, 91.4, 101.2, 107.7, 110.6, 150.6], "iao_charge": 1.4, "iao_charge_in_the_clean_stack": 1.06}, {"atom": "Ge18", "bonds_angstrom": {"Si26": 2.41, "Ge29": 2.498, "Ge13": 2.543}, "bond_angles_degrees": [96.4, 99.2, 106.2], "iao_charge": -0.16, "iao_charge_in_the_clean_stack": -0.1}, {"atom": "Si19", "bonds_angstrom": {"Si28": 2.347, "Ge25": 2.392, "Ge11": 2.427}, "bond_angles_degrees": [101.8, 103.9, 110.4], "iao_charge": -0.05, "iao_charge_in_the_clean_stack": -0.01}], "distances_across_the_defect_angstrom": {"O110–Si1": 1.69, "Ge18–Si19": 3.24, "O110–Ge18": 3.28, "Si1–Ge18": 3.49, "Si1–Si19": 3.6, "O110–Si19": 3.74}, "new_bonds_angstrom": {"Si1–O110": 1.69}, "largest_move_of_a_host_atom_angstrom": {"within 5 Å": 0.78, "beyond": 0.35}, "hirshfeld_spins": {"Si19": 0.28, "Ge18": 0.15, "Ge13": 0.07, "Ge11": 0.05}, "hyperfine_couplings_MHz": [{"atom": "Si19", "isotope": "Si-29", "isotropic": -434.3, "principal_values": [-496.3, -404.7, -402.0]}, {"atom": "Ge18", "isotope": "Ge-73", "isotropic": -206.4, "principal_values": [-218.0, -201.9, -199.2]}, {"atom": "Si21", "isotope": "Si-29", "isotropic": -52.8, "principal_values": [-60.3, -50.3, -47.9]}, {"atom": "Ge13", "isotope": "Ge-73", "isotropic": -44.8, "principal_values": [-50.4, -42.5, -41.3]}], "localised_orbitals": [{"eV": -0.38, "spin": "down", "filling": 1.0, "share_on_the_near_atoms": 0.39, "largest_shares": {"Ge18": 0.12, "Si19": 0.07, "Ge29": 0.05, "Si26": 0.04}}, {"eV": 0.14, "spin": "up", "filling": 1.0, "share_on_the_near_atoms": 0.57, "largest_shares": {"Si19": 0.18, "Ge18": 0.17, "Ge13": 0.07, "Ge11": 0.04}}, {"eV": 0.87, "spin": "down", "filling": 0.0, "share_on_the_near_atoms": 0.56, "largest_shares": {"Si19": 0.22, "Ge18": 0.13, "Ge13": 0.06, "Ge11": 0.05}}], "included_correction_for_periodic_images_eV": 0.01, "near_atoms_angstrom": {"O110": [0.33, -0.05, -1.59], "Si1": [-1.11, 0.78, -1.27], "Ge18": [1.09, 1.0, 1.43], "Si19": [-1.1, -1.39, 1.6], "Si4": [1.86, -0.63, -1.94], "O144": [-2.39, -0.23, -1.4], "O111": [2.11, -2.05, -1.14], "O208": [-1.16, 1.81, -2.54], "Ge9": [-2.47, 2.44, 0.14], "H109": [-0.01, -3.15, -1.85], "Ge13": [2.73, 2.52, 0.21], "Ge11": [-2.51, -2.84, 0.27], "Si26": [0.1, 2.61, 2.92], "Ge29": [2.8, -0.23, 2.77], "Si8": [-3.68, -1.16, -0.96], "Ge25": [-2.71, -0.22, 2.94], "Ge5": [3.74, 0.82, -1.26], "Si28": [0.15, -2.87, 2.93]}}, "change of HSE06's formation energy in a cell of twice the area, eV": -0.15, "higher_forms_without_the_electronic_search": {"r²SCAN": [{"eV_higher": 0.58, "net_spin_moment_mu_B": 1, "new_bonds_angstrom": {"Si1–O110": 1.64, "Si19–O110": 1.69}, "broken_bonds_angstrom": {"Si4–O110": 4.89}}, {"eV_higher": 0.73, "net_spin_moment_mu_B": 1, "new_bonds_angstrom": {"Si1–O110": 1.67, "Si1–Si121": 2.34, "Ge9–O208": 1.85}, "broken_bonds_angstrom": {"Si1–Ge9": 3.17, "Si121–O208": 3.28}}, {"eV_higher": 1.38, "net_spin_moment_mu_B": 1, "new_bonds_angstrom": {"Si1–O110": 1.65, "Si4–Ge18": 2.43}, "broken_bonds_angstrom": {"Si4–O191": 3.76}}]}}, {"charge": "−2", "formation_energy_eV": {"HSE06": 3.7, "HISS": 4.64, "r²SCAN": 3.1}, "in_HSE06": {"net_spin_moment_mu_B": 0, "atoms": [{"atom": "O110", "bonds_angstrom": {"Si4": 1.65, "Si1": 1.702}, "bond_angles_degrees": [165.1], "iao_charge": -0.89, "iao_charge_in_the_clean_stack": -0.9}, {"atom": "Si1", "bonds_angstrom": {"O144": 1.651, "O208": 1.666, "O110": 1.702, "Ge9": 2.61}, "bond_angles_degrees": [86.2, 89.7, 97.7, 104.2, 109.2, 158.9], "iao_charge": 1.35, "iao_charge_in_the_clean_stack": 1.06}, {"atom": "Ge18", "bonds_angstrom": {"Si26": 2.421, "Ge13": 2.498, "Ge29": 2.543}, "bond_angles_degrees": [94.5, 100.1, 101.7], "iao_charge": -0.2, "iao_charge_in_the_clean_stack": -0.1}, {"atom": "Si19", "bonds_angstrom": {"Si28": 2.362, "Ge11": 2.396, "Ge25": 2.408}, "bond_angles_degrees": [99.6, 101.1, 104.9], "iao_charge": -0.18, "iao_charge_in_the_clean_stack": -0.01}], "distances_across_the_defect_angstrom": {"O110–Si1": 1.7, "Si1–Ge18": 3.22, "O110–Ge18": 3.23, "Ge18–Si19": 3.26, "Si1–Si19": 3.32, "O110–Si19": 3.62}, "new_bonds_angstrom": {"Si1–O110": 1.7}, "largest_move_of_a_host_atom_angstrom": {"within 5 Å": 0.85, "beyond": 0.33}, "localised_orbitals": [{"eV": 0.56, "spin": "both", "filling": 1.0, "share_on_the_near_atoms": 0.62, "largest_shares": {"Si19": 0.2, "Ge18": 0.15, "Ge13": 0.07, "Ge11": 0.05}}], "included_correction_for_periodic_images_eV": 0.08, "near_atoms_angstrom": {"O110": [0.35, -0.15, -1.64], "Si1": [-1.03, 0.72, -1.15], "Ge18": [1.06, 1.1, 1.26], "Si19": [-1.09, -1.34, 1.46], "O144": [-2.37, -0.21, -1.41], "Si4": [1.89, -0.65, -1.94], "O208": [-1.05, 1.83, -2.39], "O111": [2.17, -2.08, -1.19], "Ge9": [-2.49, 2.43, 0.17], "H109": [-0.03, -3.13, -1.84], "Ge13": [2.79, 2.58, 0.22], "Ge11": [-2.54, -2.84, 0.28], "Ge29": [2.73, -0.19, 2.68], "Si26": [0.11, 2.63, 2.88], "Si8": [-3.66, -1.14, -0.96], "Ge25": [-2.7, -0.27, 2.89], "Si28": [0.08, -2.83, 2.86], "Ge5": [3.75, 0.84, -1.25]}}, "change of HSE06's formation energy in a cell of twice the area, eV": 0.06, "higher_forms_without_the_electronic_search": {"r²SCAN": [{"eV_higher": 0.8, "net_spin_moment_mu_B": 0, "new_bonds_angstrom": {"Si1–O110": 1.67, "Si1–Si121": 2.34, "Ge9–O208": 1.86}, "broken_bonds_angstrom": {"Si1–Ge9": 3.18, "Si121–O208": 3.25}}, {"eV_higher": 0.96, "net_spin_moment_mu_B": 0, "new_bonds_angstrom": {"Si1–O110": 1.64, "Si19–O110": 1.69}, "broken_bonds_angstrom": {"Si4–O110": 3.77}}, {"eV_higher": 1.08, "net_spin_moment_mu_B": 0, "new_bonds_angstrom": {"Si1–O110": 1.65, "Si4–Ge18": 2.41}, "broken_bonds_angstrom": {"Si4–O191": 3.9}}]}}], "charges_tried_and_not_held": {"r²SCAN": {"−3": "an electron lay in the stack's own empty states, wholly or in part", "−4": "an electron lay in the stack's own empty states, wholly or in part"}}, "agreement_of_the_functionals": {"formation_energies_of_one_sign": "5 of 5"}, "run_times": ["r²SCAN relaxation in our DFT code (212 atoms): 49 s on 16 vCPUs (AMD EPYC).", "search of the defect's forms with the learned potential PET-MAD, 2 runs (211 atoms): 463 to 518 s each on 16 vCPUs (AMD EPYC).", "r²SCAN single point with a search for lower states in our DFT code (212 atoms): 142 s on 16 vCPUs (AMD EPYC).", "r²SCAN rough single points on the proposed forms in our DFT code, 7 runs (211 atoms): 25 to 231 s each on 16 vCPUs (AMD EPYC, AMD EPYC 9755, Intel Xeon, Intel Xeon 6975P-C).", "r²SCAN relaxation in our DFT code, 62 runs (211 to 212 atoms): 11 to 32 s each on one H100.", "relaxations with a learned potential, and not DFT, 10 runs (211 atoms): 5 to 11 s each on one shared H100.", "r²SCAN single point with a search for lower states in our DFT code, 5 runs (211 atoms): 11 to 15 s each on one H100.", "HSE06 relaxation in our DFT code (212 atoms): 384 s on 16 vCPUs (AMD EPYC).", "HSE06 single point with a search for lower states in our DFT code, 12 runs (211 to 212 atoms): 33 to 37 s each on one H100.", "HSE06 relaxation in our DFT code, 12 runs (211 to 423 atoms): 16 to 102 s each on one H100.", "HISS single point with a search for lower states in our DFT code, 5 runs (211 atoms): 48 to 55 s each on one H100.", "HISS single point with a search for lower states in our DFT code (212 atoms): 56 s on one H200.", "TASK single point with a search for lower states in our DFT code, 5 runs (211 atoms): 13 to 16 s each on one H100.", "TASK single point with a search for lower states in our DFT code (212 atoms): 108 s on 16 vCPUs (AMD EPYC).", "HSE06 relaxation in our DFT code (424 atoms): 531 s on 60 vCPUs (AMD EPYC)."]}